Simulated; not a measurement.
{"formula": "Ga3AlN4", "space_group": "P-43m", "property": "refractive index and optical absorption", "method": {"name": "r²SCAN by independent particles, moved to HSE06's gap, without excitons, local fields, phonons or spin–orbit coupling", "program": "dft", "known_error": "In our tests on 54 crystals with direct gaps over 1.2 eV, it missed the refractive index measured below the gap by 3% on average, while Abbe numbers were about a quarter too high, and absorption near the edge was often only half the measured."}, "notes": ["The onsets share the error of HSE06's gap. In our tests on 150 semiconductors to which it gave 1 to 4 eV, HSE06 missed the measured gap by 0.3 eV on average, and was up to about 1 eV too narrow in ionic ones.", "The remaining notes are on the crystal's structure and ground state.", "The gap in r²SCAN is typically 20 to 30% too narrow, by our tests."], "structure": {"cell": {"a": 4.466}, "sites": [["Ga", "3c", 0, 0.5, 0.5], ["Al", "1a", 0, 0, 0], ["N", "4e", 0.2447, 0.2447, 0.2447]], "relaxed_in": "r²SCAN", "starting_structure": "a calculated one from the Open Quantum Materials Database"}, "values": {"refractive_index_at_long_wavelengths": 2.17, "electronic_permittivity": 4.72, "refractive_index_at_589_nm": 2.23, "abbe_number": 27, "onset_of_direct_absorption_at_1_per_μm_eV": 3.64, "onset_above_band_gap_eV": 0.01, "onset_of_direct_absorption_at_10_per_μm_eV": 4.51, "direct_absorption_at_589_nm_per_μm": 0, "efficiency_of_an_ideal_solar_cell_0.5_μm_thick_by_direct_absorption_percent": 0.7}, "ground_state": {"method": "r²SCAN", "program": "dft", "energy_above_hull_meV_per_atom": 12, "magnetic_order": "none"}, "notes_on_the_results": {"notes": ["Every transition is moved up by 0.81 eV, which makes the least direct gap 3.63 eV, as in HSE06. That is also its band gap.", "The transition across r²SCAN's least direct gap, at Γ, is allowed: its Kane energy 2|p|²/m is 11.45 eV, as a mean over polarisations. That is summed over the 3 transitions within about 0.03 eV of the lowest.", "Up to 11 eV, the mean ε₂, smoothed, has a peak of 8.1 at 8.6 eV.", "The remaining notes are on the crystal's structure and ground state.", "Another structure of this formula, one from the Materials Project in space group Pm, lies 8 meV per atom below the crystal."]}, "run_times": {"this_property": ["HSE06 single point (8 atoms, 5×5×5 k-mesh): 8 s on 16 vCPUs (AMD EPYC).", "r²SCAN single point with independent-particle optics, 2 runs (8 atoms, 256 k-points): 6 s (1 k-point for the optics, 13 empty bands) and 28 s (22 empty bands) on 4 vCPUs (Intel Xeon).", "Together these used 4.4 vCPU-minutes."]}}